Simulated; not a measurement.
{"formula": "La3Au4Zn4", "space_group": "Immm", "property": "relaxed structure and formation energy", "method": {"name": "r²SCAN", "program": "our DFT code", "known_error": "On alloys and other crystals with few anions or none in our tests, it missed measured formation enthalpies by 0.05 eV per atom and volumes by 1.5% on average. Its competing phases and elements may have used any of our builds. Put on one zero, their energies agreed within 0.13 meV per atom in nine of ten, but about one magnetic run in fifty ended in another state."}, "notes": ["A learned potential took the relaxation's first steps, and DFT finished it. No distortion of lower symmetry was looked for, except any that an order of spins or orbitals brings, so the crystal may be unstable against one.", "The values with spin–orbit coupling rest on a further run, with no atom moved. All the others leave it out. In our tests on six compounds, our DFT code and VASP differed by 0.01 eV per atom on average in the coupling's effect on the formation energy.", "The hull is built from a list of measured and predicted phases of these elements, in the same method. Most of those were relaxed by a learned potential and then loosely by DFT, which in a few left the potential's cell as it was.", "In our tests the cohesive energies of 22 transition metals missed by 0.4 eV per atom on average, and a compound carries its elements' errors in proportion.", "The states at the Fermi level are averaged over about 0.1 eV.", "A label such as La1 counts that element's sites, in the structure's order.", "The formation energy is relative to double hcp La, fcc Au and hcp Zn."], "values": {"formation_energy_eV_per_atom": -0.682, "energy_above_hull_meV_per_atom": 5, "cohesive_energy_eV_per_atom": 3.53, "band_gap_eV": 0.0, "states_at_fermi_level_per_eV_per_atom": 0.55, "unenhanced_sommerfeld_coefficient_mJ_per_K2_per_mol_of_atoms": 1.3, "density_g_per_cm3": 9.9, "volume_Å3_per_atom": 22.35, "magnetic_order": "none", "formation_energy_with_spin_orbit_eV_per_atom": -0.705, "band_gap_with_spin_orbit_eV": 0.0, "states_at_fermi_level_with_spin_orbit_per_eV_per_atom": 0.57, "dimensions_of_bonding": 3, "is_polar": false, "nearest_neighbours_Å": {"Au–Zn": 2.58, "La–Au": 3.24}, "neighbours": {"La1": "8 Au at 3.32 Å, 4 Zn at 3.35 Å and 2 La at 3.98 Å", "La2": "6 Au (4 at 3.24 and 2 at 3.32 Å), 8 Zn (4 at 3.30, 2 at 3.36 and 2 at 3.67 Å) and 2 La at 3.98 Å", "Au1": "2 Zn at 2.58 Å (121° apart), 1 Au at 2.84 Å and 6 La at 3.32 Å", "Au2": "5 Zn (3 at 2.61 and 2 at 2.68 Å) and 4 La at 3.24 Å", "Zn1": "4 Au (2 at 2.61 and 2 at 2.68 Å), 4 Zn at 3.00 Å and 4 La (2 at 3.36 and 2 at 3.67 Å)", "Zn2": "3 Au (2 at 2.58 and 1 at 2.61 Å) and 6 La (4 at 3.30 and 2 at 3.35 Å)"}, "lowest_mixture_of_other_formulas": [{"formula": "La3Au4Zn2", "space_group": "C2/m", "share_of_atoms": 0.611, "formation_energy_eV_per_atom": -0.798, "structure_is_from": "OQMD"}, {"formula": "La3Au5Zn6", "space_group": "Immm", "share_of_atoms": 0.258, "formation_energy_eV_per_atom": -0.622, "structure_is_by_analogy": true}, {"formula": "La2Zn17", "space_group": "R-3m", "share_of_atoms": 0.131, "formation_energy_eV_per_atom": -0.298, "structure_is_from": "the Materials Project"}], "energy_above_that_mixture_meV_per_atom": 5}, "structure": {"cell": {"a": 3.983, "b": 4.479, "c": 27.557}, "sites": [["La", "2a", 0, 0, 0], ["La", "4j", 0.5, 0, 0.3519], ["Au", "4i", 0, 0, 0.4485], ["Au", "4j", 0.5, 0, 0.1926], ["Zn", "4i", 0, 0, 0.2537], ["Zn", "4j", 0.5, 0, 0.0978]], "relaxed_in": "r²SCAN", "before_relaxation": {"source": "a calculated one from the Alexandria database", "space_group": "Immm", "cell": {"a": 3.936, "b": 4.513, "c": 28.151}, "sites": [["La", "2a", 0, 0, 0], ["La", "4j", 0.5, 0, 0.3529], ["Au", "4i", 0, 0, 0.4492], ["Au", "4j", 0.5, 0, 0.191], ["Zn", "4i", 0, 0, 0.2546], ["Zn", "4j", 0.5, 0, 0.0971]]}}, "notes_on_the_results": {"notes": ["Another structure of this formula, one from Alexandria in space group Immm too, lies 1 meV per atom below the crystal, which counts as a tie, and its volume is about 3% smaller.", "No lower state came from starting with parallel or opposed spins."]}, "run_times": {"relaxation_and_ground_state": ["The learned potential PET-MAD, first guess at the structure, which DFT may not use (11 atoms): 15 s on 4 vCPUs (AMD EPYC).", "Our DFT code, r²SCAN single point, 7 runs (11 atoms): from 12 s (144 k-points, light settings) to 44 s (144 k-points, spin-polarised, light settings) on 4 vCPUs (Intel Xeon), summing to 3.6 min.", "Our DFT code, r²SCAN single point, 5 runs: from 8 s (11 atoms, 400 k-points) to 85 s (22 atoms, 72 k-points, spin-polarised, light settings) on 16 vCPUs, summing to 2.6 min.", "Our DFT code, r²SCAN relaxation (11 atoms, 144 k-points, 5 steps): 8 s on 16 vCPUs (AMD EPYC).", "Our DFT code, r²SCAN single point with band energies (11 atoms, 200 k-points, bands at 174 k-points): 19 s on 16 vCPUs (Intel Xeon).", "Our DFT code, r²SCAN single point with density of states (11 atoms, 128 k-points, 1,024-point k-mesh for the density of states): 10 s on 16 vCPUs (AMD EPYC).", "Our DFT code, r²SCAN+SOC single point with density of states (11 atoms, 128 k-points, 1,024-point k-mesh for the density of states): 41 s on 16 vCPUs (AMD EPYC).", "Together these used 78 vCPU-minutes."]}}